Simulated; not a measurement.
{"formula": "Mo2CoNi", "space_group": "Pmm2", "property": "magnetocrystalline anisotropy and orbital moments", "method": {"name": "r²SCAN with spin–orbit coupling, in the projected form, by second variation, summed by tetrahedra", "program": "dft", "known_error": "On 20 ferromagnetic metals in our tests, given their measured structures and orders, it had the measured easy direction for 16 and the anisotropy constant within a factor of two for 10, but another order can reverse its sign. r²SCAN has no unique form for spins that can tilt. On 60 random magnets with small cells, in the DFT code but with smearing, older PAW data and coarser k-meshes, the spin–orbit part in its multicollinear form, which we trust less, differed from the projected form's by a median of 21%, and had the other sign for 6. In the projected form, second variation came within 10% of self-consistent runs for 56 of the 58 of those that had both."}, "notes": ["The anisotropy is for 0 K, and includes the dipolar energy. We haven't tested the orbital moments against measurements.", "The remaining notes are on the crystal's structure and ground state.", "r²SCAN puts the magnetic metals Cr, Fe and Co too low in energy beside many of their compounds, so one that has been made can seem unstable, most of all where that element is among its competing phases.", "r²SCAN can give a metal moments that are too large, or that the real one lacks, and can choose the wrong order."], "caution": "Some of these results are doubtful; see the notes after them.", "values": {"anisotropy_constant_MJ_per_m3": 0.0049, "anisotropy_energy_meV_per_magnetic_atom": 0.0016, "easy_axis": "b", "hard_axis": "c", "direction_is_clear_of_the_k_point_error": false, "orbital_moments_μB": {"spins along b": {"Co": 0.062, "Ni": 0.004}, "spins along a": {"Co": 0.058, "Ni": 0.009}}}, "structure": {"cell": {"a": 2.636, "b": 4.266, "c": 4.593}, "sites": [["Mo", "1a", 0, 0, 0], ["Mo", "1b", 0, 0.5, 0.3594], ["Co", "1c", 0.5, 0, 0.5126], ["Ni", "1d", 0.5, 0.5, 0.8438]], "relaxed_in": "r²SCAN", "starting_structure": "a calculated one from the Alexandria database"}, "ground_state": {"method": "r²SCAN", "program": "dft", "energy_above_hull_meV_per_atom": 98, "magnetic_order": "antiferromagnetic"}, "notes_on_the_results": {"notes": ["In the calculated order, spins are opposed in all of the Co–Co pairs at 2.64 Å. The real crystal's pattern can be another.", "Spin–orbit coupling is added to the collinear state by second variation. In r²SCAN the spin moments within atomic spheres are Co ±1.31, Ni ±0.07 μB.", "The easiest direction comes out as b. Spins along a cost 0.0016 meV per magnetic atom more, and along c, the hardest, 0.0504. The barrier between the first two is K = 0.0049 MJ/m³, to within about 0.0191 from the k-points and how they are summed. K is too near its error, so which direction is easier isn't settled.", "In meV per magnetic atom, the energy along a less that along b is made of −0.0169 from spin–orbit coupling in second variation with smearing, +0.0074 from removing the smearing and +0.0111 from the dipolar fields between the atoms (without a sample's shape). Half the change in each element's spin–orbit energy is Mo −0.0544, Co +0.0251, Ni +0.0119. That splits what two elements cause together equally between them, and would add up to the first part if second order were exact.", "Orbital moments are means over a site's atoms, projected on orthogonalised (Löwdin) atomic orbitals, in second variation, and positive where parallel to the atom's spin.", "The elements' parts nearly cancel, so second variation may be far off a self-consistent result.", "The dipolar part is summed over the spin density of the run without spin–orbit coupling. It leaves out each atom's field on itself, taking an atom to be all the points that lie nearest to it. With touching spheres as the atoms, it would be +0.0106 meV per magnetic atom, in place of +0.0111.", "In its projected form, r²SCAN sees the spin density only along the direction that is being tested, so a tilt of the spins away from that direction has no exchange field.", "The finest k-mesh has 3,528 points. The directions' energies are summed on it by tetrahedra, which have no smearing but converge more slowly with the k-mesh. The density, the spin and orbital moments and the elements' shares have a Gaussian smearing of 0.1 eV. The PAW data and the cutoff, of 561 eV, are the defaults of the DFT code."]}, "run_times": {"this_property": ["r²SCAN single point (8 atoms, 441 k-points, spin-polarised): 45 s on 4 vCPUs (Intel Xeon).", "NumPy and SciPy, dipolar sum over the spin density: 3 s on 4 vCPUs (Intel Xeon).", "r²SCAN single point with force-theorem magnetic anisotropy, continued from the converged state (8 atoms, 441 k-points, 3,528-point k-mesh for the non-self-consistent bands, spin-polarised): 6.2 min on 4 vCPUs (Intel Xeon).", "Together these used 28 vCPU-minutes."]}}